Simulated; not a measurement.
{"formula": "Y2RhB10", "space_group": "Pbam", "property": "surface energy and work function", "of": {"face": "(0 4 1)", "termination": "3 B, with 2 B at 0.12 Å beneath it as cut"}, "method": {"name": "r²SCAN on a slab", "program": "dft", "known_error": "In our r²SCAN tests, work functions were 0.2 eV too low on average and up to 0.7 (37 faces of 16 crystals), and five elements' mean surface energies within 21% of measurement; compounds' are untested."}, "notes": ["The surface stress is rough: in our test on one face of a metal, it went from 0.8 to 1.9 N/m with the mesh and the thickness.", "The cut breaks 35.2 Y–B (2.90 to 3.02 Å), 14.1 B–B (1.74 to 1.77 Å), 7.0 Rh–B (2.19 to 2.21 Å) and 3.5 Y–Rh (3.08 Å) bonds per nm², for the two new faces together.", "The slab is bare and stoichiometric. A learned potential (PET-OMat) chose its cut and starting positions, from which r²SCAN relaxed it. A reconstruction may have been missed, and no other thickness was tried."], "structure": {"cell": {"a": 5.66, "b": 11.291, "c": 4.155}, "sites": [["Y", "4g", 0.2017, 0.3643, 0], ["Rh", "2b", 0, 0, 0.5], ["B", "4h", 0.0537, 0.1924, 0.5], ["B", "4h", 0.1194, 0.5424, 0.5], ["B", "4h", 0.1385, 0.6975, 0.5], ["B", "8i", 0.2183, 0.1186, 0.1988]], "relaxed_in": "r²SCAN", "starting_structure": "a calculated one from the Alexandria database", "slab": {"atoms": 130, "thickness_A": 11.7, "surface_cell": {"a": 5.66, "b": 20.09, "gamma": 90.0}}}, "values": {"surface_energy_J_per_m2": 1.78, "work_function_eV": 4.26, "tensile_surface_stress_averaged_over_directions_N_per_m": 1.1, "outer_atoms_move_out_from_slab_middle_A": {"B": -0.15}}, "ground_state": {"method": "r²SCAN", "program": "dft", "energy_above_hull_meV_per_atom": 0, "magnetic_order": "none"}, "run_times": {"this_property": ["The learned potential PET-OMat, first guess at the structure, which DFT may not use (26 atoms): 9 s on 4 vCPUs (AMD EPYC).", "The learned potential PET-OMat, screening and relaxations of candidate slabs, 4 runs: from 90 s (at most 112 atoms, 1 face) to 5.3 min (at most 112 atoms, 12 faces) on 16 vCPUs, summing to 13 min.", "r²SCAN relaxation in a fixed cell, 4 runs (cell with vacuum): from 18 s (26 atoms, 63 k-points, 6 steps) to 6.0 min (104 atoms, 20 k-points, 7 steps) on 16 vCPUs (Intel Xeon), summing to 14 min.", "r²SCAN single point, 8 runs: from 30 s (26 atoms, 780 k-points) to 2.3 min (104 atoms, 35 k-points, cell with vacuum) on 16 vCPUs (Intel Xeon), summing to 10 min.", "Together these used 9.8 vCPU-hours.", "These runs were for 4 cuts of its faces together."]}}